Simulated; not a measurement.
{"reaction": "W(NH2)5 → W(NH2)4 + NH2", "what": "Loss of NH2 from pentaamidotungsten as a radical, in the gas", "ligands": {"NH2": "amido"}, "about": "Each species is calculated as one uncharged molecule in vacuum, in its lowest form found, whatever its form in a real solid, liquid or vapour. Molecules are chosen to fill series, and some have never been made.", "series": ["Loss of NH2 from M(NH2)5 as a radical, in the gas", "Loss of X from WX5 as a radical, in the gas"], "method": {"program": "The DFT code, in Gaussian basis sets, with all electrons and scalar relativity (X2C).", "structures": "Shapes, conformers and spins were searched with the learned potential OrbMol-v2. The lowest few of each spin were then relaxed in PBE0-D3(BJ), which also gave the harmonic vibrations. That used x2c-TZVPPall on C and H, and the energies' basis on other atoms.", "energies": "Single points on those structures, each with a search for lower electronic states, in x2c-TZVPPall (quadruple zeta from K on) with added diffuse functions, and with no counterpoise correction. Open shells are unrestricted, and so is a singlet where that lowers it. Each species has the spin that is lowest in ωB97M-V, which is the main method. ωB97M(2) is a double hybrid. Its second-order term can fail badly for a partly filled d shell, above all in the first row.", "CCSD(T)": "On restricted Hartree–Fock orbitals, in x2c-TZVPPall, plus MP2's change on going to x2c-QZVPPall with added diffuse functions. Hf to Hg instead have cc-pwCVTZ-PP and cc-pwCVQZ-PP, with core potentials. The valence is correlated, with any shells just under it, and the rest is frozen. It isn't extrapolated to a complete basis.", "thermal_terms": "An ideal gas at 1 bar, of rigid rotors with PBE0-D3(BJ)'s unscaled harmonic vibrations. The entropy of modes under about 100 cm⁻¹ is damped by Grimme's formula. Only one conformer counts, so entropies and free energies of floppy molecules are rough. All the methods share these terms, and the spin–orbit shift.", "charges_and_bond_orders": "Intrinsic charges and spin populations come from the DFT code's own form of intrinsic atomic orbitals, and bond orders are Wiberg–Mayer indices in similar orbitals.", "spin_orbit_coupling": "Its shift is that of self-consistent two-component PBE0, in a triple-zeta basis with spin–orbit core potentials on heavy atoms. A light degenerate radical has its first-order lowering instead, and a free F, Cl or Br atom has its hydride's shift plus that lowering (an atom's from the DFT code's built-in PBE atom)."}, "check_against_measurements": "This reaction counts as unchecked, as the check had too few cases like it. On 30 measured transition metals' bond enthalpies (nearly all to F, Cl or methyl, and none of them to Zr or Hf), ωB97M-V is off by a mean of 18 kJ/mol (4.8%), and passes the marks that were set beforehand.", "check_of_the_search": "Of 139 random reactions that were searched again, with 2.5 times the effort and other random starts, 0 of 263 species and 2 of 32 saddles came out over 4 kJ/mol lower. The largest fall in a barrier was 41 kJ/mol (13%). The reaction enthalpies moved by a mean of 0.1 kJ/mol (0.04%). That leaves out 1 whose repeat hadn't ended.", "doubts": ["Some of these results are doubtful; see the notes after them."], "products_less_reactants": {"enthalpy_at_298_K_kJ_per_mol": {"ωB97M-V": 333.5, "PBE0-D3(BJ)": 333.2, "r²SCAN-D4": 342.9, "ωB97M(2)": 335.3, "CCSD(T)": 336.5}, "agreement": "The 5 values agree on its sign. They span 10 kJ/mol, or 3% of ωB97M-V's.", "its_parts_kJ_per_mol": {"ωB97M-V electronic energy": 347.9, "spin–orbit shift": -2.0, "PBE0-D3(BJ) zero-point energy": -15.8, "heating to 298 K": 3.5}, "PBE0-D3(BJ)_entropy_at_298_K_J_per_mol_K": 151, "ωB97M-V_Gibbs_energy_at_1_bar_kJ_per_mol": {"298 K": 289, "500 K": 259, "700 K": 231}, "D3(BJ)_dispersion's_part_of_PBE0's_value_kJ_per_mol": 9.3}, "the_broken_bond_in_PBE0-D3(BJ)": {"ligand": "NH2", "distances_Å": {"W–N": 1.983}, "bond_order": 0.93, "relaxed_force_constant_N_per_m": 326, "ligand's_intrinsic_charge_e": -0.33, "ligand's_Bader_charge_e": -0.52, "electronic_energy_to_part_the_unrelaxed_fragments_kJ_per_mol": 431, "their_relaxation_afterwards_kJ_per_mol": {"the rest": -82, "the ligand": -2}}, "ceilings_on_the_rate": {"method": "A rough ceiling, as no path was searched: the equilibrium constant, times the rate at which the two products would rejoin if every collision of hard spheres 5 Å across did so, and at most kT/h. A barrier to rejoining, a change of spin or the need to line up makes the real rate lower, perhaps by powers of ten. It's the forward rate alone, in the high-pressure limit, so a small molecule at a reactor's pressure can be far slower, and a surface far faster. The rates aren't checked against measurements, and an error of 10 kJ/mol changes one 8-fold at 300 °C. The methods share their entropies, whose error can be tenfold too, and isn't in the spread.", "200 °C": {"log10_of_the_rate_per_s": {"ωB97M-V": -19.0, "PBE0-D3(BJ)": -19.0, "r²SCAN-D4": -20.1, "ωB97M(2)": -19.2, "CCSD(T)": -19.3}, "spread_across_methods_in_powers_of_ten": 1.1, "in_ωB97M-V": {"set_by": "the products' parting", "ΔH_kJ_per_mol": 331, "log10_of_the_prefactor_of_exp(−ΔH/RT)_per_s": 17.6}}, "300 °C": {"log10_of_the_rate_per_s": {"ωB97M-V": -12.7, "PBE0-D3(BJ)": -12.7, "r²SCAN-D4": -13.6, "ωB97M(2)": -12.9, "CCSD(T)": -13.0}, "spread_across_methods_in_powers_of_ten": 0.9, "in_ωB97M-V": {"set_by": "the products' parting", "ΔH_kJ_per_mol": 330, "log10_of_the_prefactor_of_exp(−ΔH/RT)_per_s": 17.4}}, "400 °C": {"log10_of_the_rate_per_s": {"ωB97M-V": -8.3, "PBE0-D3(BJ)": -8.3, "r²SCAN-D4": -9.0, "ωB97M(2)": -8.4, "CCSD(T)": -8.5}, "spread_across_methods_in_powers_of_ten": 0.8, "in_ωB97M-V": {"set_by": "the products' parting", "ΔH_kJ_per_mol": 328, "log10_of_the_prefactor_of_exp(−ΔH/RT)_per_s": 17.2}}}, "species": [{"species": "W(NH2)5", "name": "pentaamidotungsten", "formula": "H10N5W", "spin": "doublet", "⟨S²⟩_in_ωB97M-V": 0.755, "starts_relaxed": {"by the learned potential": 40, "by DFT, until clearly higher": 1}, "in_PBE0-D3(BJ)": {"bonds_to_the_centre": [{"ligand": "NH2", "count": 2, "distances_Å": {"W–N": 1.959}, "bond_order": 0.93, "relaxed_force_constant_N_per_m": 352, "ligand's_intrinsic_charge_e": -0.34}, {"ligand": "NH2", "count": 2, "distances_Å": {"W–N": 1.983}, "bond_order": 0.93, "relaxed_force_constant_N_per_m": 326, "ligand's_intrinsic_charge_e": -0.33}, {"ligand": "NH2", "count": 1, "distances_Å": {"W–N": 1.945}, "bond_order": 0.98, "relaxed_force_constant_N_per_m": 383, "ligand's_intrinsic_charge_e": -0.3}], "angles_degrees": {"N–W–N": [88, 95, 117, 126, 170]}, "centre's_charge_e": {"intrinsic": 1.64, "Bader": 2.61}, "centre's_intrinsic_spin_population": 1.01, "dipole_moment_D": 0.22, "highest_filled_level_eV": -5.32, "orbital_gap_eV": 3.99, "zero_point_energy_kJ_per_mol": 336.5, "entropy_at_298_K_J_per_mol_K": 415, "strongest_harmonic_infrared_bands_[cm⁻¹,km/mol]": [[399, 280], [429, 130], [578, 370], [678, 216], [1573, 139]], "atoms_Å": "W 0.000 0.000 0.000; N 1.748 0.540 0.698; H 2.594 0.001 0.595; H 1.956 1.457 1.064; N 0.866 -1.653 -0.669; H 1.729 -2.049 -0.319; H 0.600 -2.162 -1.502; N -1.195 -0.920 1.228; H -1.213 -1.919 1.341; H -1.859 -0.445 1.816; N -0.653 1.817 0.449; H -1.367 2.328 -0.054; H -0.238 2.441 1.129; N -0.656 0.300 -1.821; H -0.459 -0.305 -2.604; H -1.096 1.151 -2.134"}}, {"species": "W(NH2)4", "name": "tetraamidotungsten", "formula": "H8N4W", "spin": "singlet", "spins_tried": ["singlet", "triplet"], "electronic_energies_of_other_low_spins_over_this_one_kJ_per_mol": {"triplet": {"ωB97M-V": 19.2, "PBE0-D3(BJ)": 19.0, "r²SCAN-D4": 8.5, "ωB97M(2)": 31.0}}, "starts_relaxed": {"by the learned potential": 66, "by DFT, until clearly higher": 5}, "in_PBE0-D3(BJ)": {"bonds_to_the_centre": [{"ligand": "NH2", "count": 4, "distances_Å": {"W–N": 1.929}, "bond_order": 1.1, "relaxed_force_constant_N_per_m": 385, "ligand's_intrinsic_charge_e": -0.31}], "angles_degrees": {"N–W–N": [96, 112, 121]}, "centre's_charge_e": {"intrinsic": 1.23, "Bader": 2.13}, "dipole_moment_D": 0.01, "highest_filled_level_eV": -3.8, "orbital_gap_eV": 3.4, "zero_point_energy_kJ_per_mol": 270.2, "entropy_at_298_K_J_per_mol_K": 371, "strongest_harmonic_infrared_bands_[cm⁻¹,km/mol]": [[519, 151], [588, 331], [673, 103], [797, 79], [3601, 81]], "atoms_Å": "W 0.000 0.000 0.000; N 0.800 0.851 -1.535; H 1.778 0.896 -1.779; H 0.287 1.559 -2.056; N 0.682 -1.681 0.655; H 1.018 -2.466 0.118; H 0.475 -1.984 1.605; N 0.290 0.994 1.627; H -0.154 1.853 1.917; H 1.136 0.848 2.174; N -1.770 -0.164 -0.749; H -1.892 -0.419 -1.727; H -2.643 -0.289 -0.258"}}, {"species": "NH2", "name": "aminyl radical", "formula": "H2N", "smiles": "[NH2]", "spin": "doublet", "⟨S²⟩_in_ωB97M-V": 0.753}], "notes_on_the_results": {"doubts": ["In ωB97M-V the triplet of W(NH2)4 is only 19 kJ/mol higher, which is too little to be sure of its spin."]}, "run_times": ["search over shapes, conformers and spins, with the learned potential OrbMol-v2, 3 runs (3 to 16 atoms): 13 to 206 s each on 4 vCPUs (AMD EPYC).", "PBE0-D3(BJ) relaxations and vibrations, in the DFT code, 2 runs (13 to 16 atoms): 451 to 1,510 s each on 8 vCPUs (AMD EPYC).", "single points in four functionals, with PBE0's charges and bond orders, in the DFT code, 3 runs (13 to 16 atoms): 151 to 391 s each on 8 vCPUs (AMD EPYC).", "PBE0-D3(BJ) relaxations and vibrations, in the DFT code (3 atoms): 11 s on 4 vCPUs (AMD EPYC).", "single points in four functionals, with PBE0's charges and bond orders, in the DFT code (3 atoms): 13 s on 4 vCPUs (AMD EPYC).", "PBE0 single points without and with spin–orbit coupling, in the DFT code, 3 runs (3 to 16 atoms): 6 to 101 s each on 4 vCPUs (AMD EPYC).", "CCSD(T) in a triple-zeta basis, and MP2 in a quadruple-zeta one, in the DFT code, in which at least one calculation stopped for want of memory (16 atoms): 83 s on 16 vCPUs (AMD EPYC).", "CCSD(T) in a triple-zeta basis, and MP2 in a quadruple-zeta one, in the DFT code (16 atoms): 743 s on 32 vCPUs (AMD EPYC).", "CCSD(T) in a triple-zeta basis, and MP2 in a quadruple-zeta one, in the DFT code (13 atoms): 119 s on 16 vCPUs (AMD EPYC).", "CCSD(T) in a triple-zeta basis, and MP2 in a quadruple-zeta one, in the DFT code (3 atoms): 6 s on 4 vCPUs (AMD EPYC).", "PBE0-D3(BJ) single points of the two unrelaxed fragments, in the DFT code (13 atoms): 112 s on 4 vCPUs (AMD EPYC)."]}